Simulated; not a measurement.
{"formula": "Mn2FeSbO6", "space_group": "P2_1/c", "property": "band gap", "method": {"name": "HSE06, without phonons or spin–orbit coupling, but for the values that name the coupling", "program": "dft", "known_error": "In our tests on 44 magnetic insulators of 3d metals, HSE06 missed the measured gap, mostly an edge of absorption, by 0.7 eV on average, and was usually too wide."}, "notes": ["Whether the gap is direct is judged in the zone of the magnetic cell, which is twice as large as the crystal's primitive cell and folds its bands.", "Excitations within a partly filled d shell can absorb light far below this gap.", "That is with the moments along c, and is only an estimate, since a magnet's band edges may be other states in the two methods.", "The remaining notes are on the crystal's structure and ground state.", "A real form can lie above another if it is made at high pressure or temperature. DFT can also misrank two forms, as r²SCAN puts rutile above anatase, and hcp Co above bcc.", "r²SCAN+U can choose the wrong magnetic order, or give one to a crystal that really has none."], "caution": "The crystal's structure or ground state is in some doubt; see the notes after the results.", "structure": {"cell": {"a": 5.24, "b": 5.396, "c": 9.255, "beta": 124.11}, "sites": [["Mn", "4e", 0.2337, 0.0492, 0.7464], ["Fe", "2a", 0, 0, 0], ["Sb", "2d", 0.5, 0, 0.5], ["O", "4e", 0.1279, 0.19, 0.4397], ["O", "4e", 0.2478, 0.6946, 0.4322], ["O", "4e", 0.3766, 0.0581, 0.2552]], "relaxed_in": "r²SCAN+U (U = 1.7 eV on Mn and 2.5 eV on Fe)", "starting_structure": "a calculated one from the Materials Project"}, "values": {"band_gap_eV": 2.72, "gap_type": "indirect", "least_direct_gap_eV": 2.77, "band_gap_with_spin_orbit_eV": 2.72, "sizes_of_the_largest_moments_within_atomic_spheres_μB": {"Mn": 4.21, "Fe": 4.05, "O": 0.12}}, "ground_state": {"method": "r²SCAN+U", "program": "dft", "energy_above_hull_meV_per_atom": 40, "band_gap_eV": 1.8, "band_gap_with_spin_orbit_eV": 1.8, "magnetic_order": "antiferromagnetic"}, "notes_on_the_results": {"notes": ["Spin–orbit coupling doesn't change the gap in r²SCAN+U on this structure, and so is taken not to change HSE06's.", "The remaining notes are on the crystal's structure and ground state.", "The crystal lies 40 meV per atom above another structure of this formula, one from the Materials Project in space group R3.", "In rougher runs, whose k-points may differ, another magnetic order has nearly the lowest one's energy, and a gap in r²SCAN+U that is about 0.3 eV narrower."]}, "run_times": {"this_property": ["HSE06 single point (40 atoms, 16 k-points, spin-polarised): 10 min on 16 vCPUs (AMD EPYC)."]}}